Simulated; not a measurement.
{"formula": "SrMg2As2", "space_group": "P-3m1", "property": "point defect", "of": {"defect": "Mn on Mg's site"}, "method": {"name": "HSE06 supercell at one k-point, with the atoms held where r²SCAN+rVV10 left them after a search in PBEsol, and corrected for its size", "program": "VASP 6.6.1, with our DFT code for the band gap and the permittivities, and pydefect 0.10.1 for the correction", "known_error": "Twelve levels of V to Ni in five semiconductors, none an oxide or halide, lay 0.2 eV too near the valence band on average and up to 0.75."}, "notes": ["Charges from +3 to −3 were calculated, in a supercell of 50 atoms whose images lie 10.6 Å apart. There, at one mean-value k-point, away from Γ, VASP relaxed 39 defect structures with PBEsol, and then, with r²SCAN+rVV10, the best at each charge that the defect held. A relaxation stops, often at its first step in the second functional, once it is predicted to gain under 4 meV more in the first or 8 meV in the second, and that gain is counted. One that runs out of steps may have up to 50 meV left. The size correction (after Kumagai and Oba) uses a static permittivity of 12.4 to 14.2 by axis.", "VASP then ran HSE06 on four of the defect's structures and on the perfect cell, with the atoms held. Those are the states that were stable in r²SCAN or might become so, with any other spin that lay lowest in PBEsol but that neither of the two could hold, and the hybrid hasn't tested any other charge. The valence-band top is the perfect cell's highest level, moved by r²SCAN's step from its k-point to the true top, and the gap of 2.0 eV is HSE06's by our DFT code.", "Where Mn has a partly filled d or f shell, its levels are less sure, since its structures and spins come from semilocal functionals, and a hybrid too can misplace such a shell.", "Only the nearest neighbours are listed, so longer bonds may be left out.", "The remaining notes are on the crystal's structure and ground state.", "The gap in r²SCAN+rVV10 is typically 20 to 30% too narrow, by our tests."], "values": {"host_band_gap_eV": 1.95, "stable_charges": [0], "transition_levels": []}, "structure": {"cell": {"a": 4.401, "c": 7.385}, "sites": [["Sr", "1a", 0, 0, 0], ["Mg", "2d", "1/3", "2/3", 0.3715], ["As", "2d", "1/3", "2/3", 0.738]], "relaxed_in": "r²SCAN+rVV10", "starting_structure": "a calculated one from the Materials Project"}, "ground_state": {"method": "r²SCAN+rVV10", "program": "our DFT code", "energy_above_hull_meV_per_atom": 0, "magnetic_order": "none"}, "notes_on_the_results": {"notes": ["The defect is neutral at every Fermi level, with no level found in the gap. No positive state was found to be stable in the gap (though the crossing (+1/0) lies only 0.03 eV inside the valence band). No negative state was found to be stable in the gap.", "Counting from the valence-band top, the study from r²SCAN+rVV10's energies, in the same gap, has no level in the gap.", "At a charge of 0, with five unpaired electrons and 99% of the atoms' spin on one Mn, it has 4 As at 2.65 Å and 3 Mg at 3.14 Å, where Mg had 4 As at 2.67 to 2.71 Å and 3 Mg at 3.17 Å.", "In HSE06 some of the charge is in a band at a charge of −1 and −2, so those are left out."]}, "run_times": {"this_property": ["Our DFT code, r²SCAN single point, 2 runs (5 atoms): 6 s (75 k-points) and 7 s (375 k-points) on 4 vCPUs (AMD EPYC).", "Our DFT code, r²SCAN single point with band energies, 2 runs (5 atoms, 75 k-points): 7 s (bands at 25 k-points) and 9 s (bands at 69 k-points) on 4 vCPUs (AMD EPYC).", "Our DFT code, HSE06 single point with band energies (5 atoms, 75 k-points, bands at 4 k-points): 20 s on 16 vCPUs (AMD EPYC).", "Our DFT code, r²SCAN single point with band energies (5 atoms, 196 k-points, bands at 4 k-points): 6 s on 4 vCPUs (AMD EPYC).", "Our DFT code, r²SCAN DFPT Γ-point phonons, permittivity and Born charges with their ground state (5 atoms, 144 k-points, 320-point k-mesh for the density and further k-points of its own for the field's response): 20 s on 16 vCPUs (AMD EPYC).", "pydefect, finite-size charge corrections, 44 runs: 2 to 4 s each on 4 vCPUs, summing to 1.9 min.", "Its runs, timed or not, include those on the perfect crystal, and the semilocal search for the defect's structures."]}}